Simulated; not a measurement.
{"formula": "Rb3TiF7", "space_group": "P4/mbm", "property": "Seebeck coefficient against doping and temperature", "of": {"carriers": "electrons"}, "method": {"name": "Boltzmann equation at a constant relaxation time, on r²SCAN's bands with spin–orbit coupling", "program": "The DFT code and BoltzTraP2 26.3.1", "known_error": "In our only tests with gaps over 1 eV in r²SCAN, on three oxides and TiCoSb, whose gaps reach 2.2 eV, it fell short of all 14 measured coefficients, typically by a third. Our checks add no k-points between the lines that a note describes, so a value can occasionally be off by several times what they show, above all where many bands cross near an edge, as in a supercell."}, "notes": ["Each mass is that of one parabolic band with as many electrons and the same conductivity or Seebeck coefficient.", "The values without an axis are for grains of all orientations side by side.", "While one sign of carrier conducts, the coefficient depends on how the relaxation time changes with energy, and not on its length. The second set of values has scattering in proportion to the density of states, which in doped crystals missed measurements by more, nearly always falling short, and sometimes had the wrong sign.", "Doping only moves the Fermi level in the static crystal's bands, which is crude at 10²¹ per cm³. Phonon drag and polarons are left out, and whether the crystal can be so doped or so heated isn't calculated.", "The remaining notes are on the crystal's structure and ground state.", "The gap of a halide in r²SCAN is typically 25 to 35% too narrow, by our tests."], "caution": "Some of these results are doubtful; see the notes after them.", "structure": {"cell": {"a": 8.075, "c": 5.949}, "sites": [["Rb", "2a", 0, 0, 0], ["Rb", "4h", 0.1898, 0.6898, 0.5], ["Ti", "2d", 0, 0.5, 0], ["F", "2b", 0, 0, 0.5], ["F", "4g", 0.1636, 0.6636, 0], ["F", "8k", 0.3863, 0.8863, 0.2263]], "relaxed_in": "r²SCAN", "starting_structure": "a measured one from the Crystallography Open Database"}, "values": {"net_doping_per_cm3": [1e+18, 1e+19, 1e+20, 1e+21], "seebeck_coefficient_microvolt_per_K": {"300 K": [-856, -657, -459, -260], "600 K": [-885, -687, -488, -288], "900 K": [-891, -693, -494, -294]}, "seebeck_coefficient_with_scattering_by_density_of_states_microvolt_per_K": {"300 K": [-830, -631, -433, -236], "600 K": [-880, -682, -483, -284], "900 K": [-890, -692, -494, -293]}, "seebeck_coefficient_by_axis_microvolt_per_K": {"a": {"300 K": [-834, -636, -437, -236], "600 K": [-861, -663, -464, -263], "900 K": [-871, -673, -474, -273]}, "c": {"300 K": [-864, -666, -468, -269], "600 K": [-893, -695, -496, -296], "900 K": [-897, -699, -500, -300]}}, "conductivity_over_relaxation_time_1e18_per_ohm_m_s": {"300 K": [0.00017, 0.0017, 0.017, 0.16], "600 K": [8.2e-05, 0.00082, 0.0082, 0.079], "900 K": [5.6e-05, 0.00056, 0.0056, 0.054]}, "conductivity_over_relaxation_time_by_axis_1e18_per_ohm_m_s": {"a": {"300 K": [7.3e-05, 0.00073, 0.0073, 0.067], "600 K": [3e-05, 0.0003, 0.003, 0.028], "900 K": [1.8e-05, 0.00018, 0.0018, 0.017]}, "c": {"300 K": [0.00035, 0.0035, 0.035, 0.33], "600 K": [0.00019, 0.0019, 0.019, 0.18], "900 K": [0.00013, 0.0013, 0.013, 0.13]}}, "fermi_level_above_the_conduction_band_bottom_eV": {"300 K": [-0.23, -0.17, -0.11, -0.05], "600 K": [-0.49, -0.37, -0.25, -0.13], "900 K": [-0.75, -0.57, -0.4, -0.21]}, "conductivity_mass_in_electron_masses": {"300 K": [170, 170, 170, 180], "600 K": [340, 340, 340, 360], "900 K": [500, 500, 500, 520]}, "seebeck_mass_in_electron_masses": {"300 K": [17, 17, 16, 16], "600 K": [10, 10, 10, 10], "900 K": [7.3, 7.3, 7.2, 7.0]}, "highest_power_factor_over_relaxation_time_1e10_W_per_m_K2_s": {"300 K": 1.1, "600 K": 0.66, "900 K": 0.47}, "doping_at_that_power_factor_per_cm3": {"300 K": 1e+21, "600 K": 1e+21, "900 K": 1e+21}, "seebeck_coefficient_at_that_power_factor_microvolt_per_K": {"300 K": -260, "600 K": -288, "900 K": -294}, "gap_of_these_bands_eV": 3.66}, "ground_state": {"method": "r²SCAN", "program": "dft", "energy_above_hull_meV_per_atom": 7, "magnetic_order": "none"}, "notes_on_the_results": {"notes": ["The electrons are so heavy that they may hop rather than move in bands, which the calculation assumes.", "The bands have a gap of 3.66 eV, against a gap of 3.68 eV without spin–orbit coupling.", "Within 0.3 eV of their bottom, the conduction bands have minima at Γ (one valley), at M (one valley, 0.02 eV higher), at Γ (one valley, shared by 2 bands, 0.03 eV higher) and at Γ (one valley, shared by 2 bands, 0.07 eV higher). Valleys with a barrier of under 15 meV between them count as one. Where two bands cross, the interpolation can make the crossing look like a valley.", "The sums count the calculated bands' states within 1.2 eV of the band edges, with BoltzTraP2's limit on the Fermi function's argument (fd._FD_XMAX) set to 60. For the second set, our script finds the mean squared velocity at each energy in bins of 0.005 meV, on up to eight randomly shifted k-meshes.", "BoltzTraP2 interpolated the bands from 120 k-points that symmetry leaves distinct, and misses further points near the edges by about 1 meV. The crystal's lattice planes lie up to 8.1 Å apart, so each k-point near a band edge was put on a line of 20 across the zone, at right angles to those planes. As a check, the sums were repeated with lines of half as many, with other random shifts. That changes the given tables of Seebeck coefficients and conductivities by 3% or less, with a coefficient's size taken as at least 86 μV/K and at most 500.", "The highest power factor is sought among the dopings of 10¹⁷ to 10²¹ per cm³ that give the coefficient the carriers' own sign, and leave the Fermi level within 0.5 eV of the gap. At 300, 600 and 900 K it is still rising at one of those limits."]}, "run_times": {"this_property": ["r²SCAN+SOC single point with band energies, 2 runs (22 atoms, 24 k-points): 16 s (bands at 28 k-points) and 25 s (bands at 24 k-points) on 16 vCPUs.", "r²SCAN+SOC single point with band energies (22 atoms, 24 k-points, bands at 102 k-points): 92 s on 16 vCPUs (Intel Xeon).", "BoltzTraP2, band interpolation and Boltzmann transport, 2 runs (22 atoms, 12 bands): 13 s (120 irreducible k-points) and 13 s (60 irreducible k-points) on 4 vCPUs (AMD EPYC).", "BoltzTraP2, band interpolation and search for valleys (22 atoms, 12 bands, 24 irreducible k-points): 2 s on 4 vCPUs (Intel Xeon).", "Together these used 37 vCPU-minutes."]}}